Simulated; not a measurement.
{"formula": "EuTa2O6", "space_group": "Pnma", "property": "Bader charges", "method": {"name": "r²SCAN, with Bader's analysis of the density", "program": "our DFT code", "known_error": "In our tests on over 100 crystals, our DFT code's and VASP's mean charges of an element differed by 0.01 e in the median, and by about 0.3 e at most, in perchlorates, where our DFT code's match a calculation with all the electrons."}, "notes": ["A Bader charge is not an oxidation state: in a salt it's usually smaller, and in an alloy it also counts how the atoms share the space.", "Our own script averages the atoms' charges, and gives any maximum of the density on a bond between two like atoms of a non-metal or metalloid to those atoms.", "The values leave out spin–orbit coupling.", "The remaining notes are on the crystal's structure and ground state.", "r²SCAN can make the volume of a compound of divalent Eu 5% too small.", "r²SCAN puts europium's filled 4f states too high, so the real gap may be much wider than r²SCAN's.", "The ground state's band edges weren't searched for again with spin–orbit coupling, so its gap with that may be too wide. The ground state's two gaps alone don't show whether spin–orbit coupling has inverted the bands.", "r²SCAN can choose the wrong magnetic order, or give one to a crystal that really has none."], "structure": {"cell": {"a": 11.095, "b": 7.63, "c": 5.518}, "sites": [["Eu", "4c", 0.0425, 0.25, 0.0431], ["Ta", "8d", 0.1417, 0.5038, 0.54], ["O", "4c", 0.1458, 0.25, 0.4612], ["O", "4c", 0.3732, 0.25, 0.1428], ["O", "8d", 0.0238, 0.5373, 0.2774], ["O", "8d", 0.2122, 0.0518, 0.8665]], "relaxed_in": "r²SCAN", "starting_structure": "a measured one from the Crystallography Open Database"}, "values": {"mean_charges_e": {"Eu": 1.76, "Ta": 3.0, "O": -1.29}, "mean_basin_volumes_Å3": {"Eu": 17.1, "Ta": 9.2, "O": 13.5}}, "ground_state": {"method": "r²SCAN", "program": "our DFT code", "energy_above_hull_meV_per_atom": 0, "magnetic_order": "antiferromagnetic"}, "run_times": {"this_property": ["Our DFT code, r²SCAN single point with Bader charges (36 atoms, 96 k-points, spin-polarised): 2.8 min on 16 vCPUs (AMD EPYC)."]}}